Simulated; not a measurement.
{"formula": "InSn", "space_group": "Cmmm", "property": "electric field gradients and quadrupole couplings", "method": {"name": "r²SCAN", "program": "dft", "known_error": "In our tests on 74 crystals, 83 quadrupole couplings of various elements lay typically 10% from the measured ones, and within 25% four times in five, though small ones can be far off."}, "notes": ["The gradients are for atoms at rest. Vzz is the tensor's principal value of largest size. A coupling is the size of eQVzz/h, for the isotope's tabulated quadrupole moment Q (Stone, IAEA, INDC(NDS)-0833, 2021).", "Spin–orbit coupling is left out, which can move the gradients at and beside In and Sn. In our tests it moved some heavy elements' by next to nothing, and Bi's in Bi₂Se₃ by over half.", "The remaining notes are on the crystal's structure and ground state.", "r²SCAN puts grey tin, the reference for Sn, about 0.1 eV per atom too far below white tin, the metal (against the real difference in Mehl et al., arXiv:2010.07168). So a metal's formation energy can be about 0.1 eV too high for each Sn atom, as our fit to measured intermetallics also finds, with a wide scatter. That changes its energy above the hull only where elemental Sn is a competing phase."], "caution": "Some of these results are doubtful; see the notes after them.", "structure": {"cell": {"a": 4.499, "b": 5.344, "c": 4.481}, "sites": [["In", "2a", 0, 0, 0], ["Sn", "2c", 0.5, 0, 0.5]], "relaxed_in": "r²SCAN", "starting_structure": "a calculated one from the Alexandria database"}, "values": {"sites": {"In": {"Vzz_1e21_V_per_m2": 6.73, "asymmetry": 0.02, "Vzz_axis": "along b", "isotope": "115In", "quadrupole_coupling_size_MHz": 126, "highest_NQR_line_MHz": 20.9}, "Sn": {"Vzz_1e21_V_per_m2": 5.51, "asymmetry": 0.27}}}, "ground_state": {"method": "r²SCAN", "program": "dft", "energy_above_hull_meV_per_atom": 118, "magnetic_order": "none"}, "notes_on_the_results": {"notes": ["By Löwdin's projections, In's p orbital along the axis of Vzz holds 0.51 electrons, and the two across it 0.59 each on average. These counts move charge from anions to cations, so they compare only between sites with like neighbours, and to about 0.03 electron. In our tests an imbalance of under 0.2 electron followed the gradient poorly.", "At Sn, a coarser mesh of k-points may change the gradient by up to a quarter, or by 0.04 × 10²¹ V/m² where it is small.", "The remaining notes are on the crystal's structure and ground state.", "The crystal's relaxation began in space group P2/m with 2 atoms in the primitive cell, and ended within 0.03 Å of the higher symmetry of space group Cmmm."]}, "run_times": {"this_property": ["r²SCAN single point with electric field gradients (2 atoms, 18,750 k-points): 16 s on 16 vCPUs (Intel Xeon).", "r²SCAN single point with electric field gradients (2 atoms, 7,220 k-points): 11 s on 4 vCPUs (AMD EPYC).", "r²SCAN single point (2 atoms, 4,050 k-points): 10 s on 4 vCPUs (AMD EPYC).", "Together these used 5.7 vCPU-minutes."]}}